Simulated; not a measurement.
{"formula": "TiGeO3", "space_group": "R-3", "property": "orbital make-up of the electronic states", "method": {"name": "r²SCAN+U+rVV10 (U = 1.4 eV on Ti), with Löwdin's projections of the states", "program": "our DFT code", "known_error": "In our tests on eleven compounds of Cr to Ni, VASP's U, which acts on other orbitals than our DFT code's, gave the d states 1 to 9 points more of the valence edge, in one made the lowest empty state another band's, and moved the d states' centre up by up to 0.4 eV and the anion's p down by up to 0.6 in the five where those were compared, while another choice of orbitals often changes a share by 10 to 60% of itself."}, "notes": ["Our DFT code projects the states on free atoms' orbitals, made orthogonal by Löwdin's method, and our own script averages over energy, so counts and shares are approximate.", "A shell's centre is the mean energy of the middle 80% of its filled states, over all its element's atoms, and its marks are the means around their 10% and 90% points. Its count includes its share of the bonds, so a formally empty shell has one too.", "What a shell has below the lowest energy that is counted, as in the 2s bands of N, O and F, is left out, so its count can be short.", "Energies are from the valence-band top, and states are counted down to −12 eV, or −17 for Ge 4s. A shell may have gaps between its marks, so its centre is a mean and needn't be a level. Weight in a distant band can pull a mark far out, and the centre too.", "The U lowers the filled states of the shell that it acts on and raises the empty ones, so these figures depend on its size.", "The shares of the highest filled and the lowest empty state are means over any states that are degenerate with them. Those within 0.3 eV can differ, since a flatter band nearby can outweigh that state.", "The rest of the states lies in shells that aren't named, such as most elements' outer s, or in no orbital, as between the atoms. Most metals' empty p shells aren't projected on, so their neighbours' counts and shares take in part of that weight.", "The remaining notes are on the crystal's structure and ground state.", "In our tests on oxides, the gap in r²SCAN with a U missed measured ones by 0.5 eV on average, and was about as often too wide as too narrow."], "values": {"filled_shells": {"Ti 3d": {"electrons_per_atom": 1.9, "centre_eV": -5.0, "lower_mark_eV": -7.0, "upper_mark_eV": -2.4}, "Ge 4s": {"electrons_per_atom": 1.5, "centre_eV": -5.28, "lower_mark_eV": -8.9, "upper_mark_eV": -1.0}, "Ge 4p": {"electrons_per_atom": 1.2, "centre_eV": -3.97, "lower_mark_eV": -6.5, "upper_mark_eV": -1.1}, "O 2p": {"electrons_per_atom": 4.9, "centre_eV": -4.44, "lower_mark_eV": -7.1, "upper_mark_eV": -2.4}}, "shares_within_0.3_eV_of_the_valence_band_top_percent": {"Ge 4s": 40, "O 2p": 33, "Ge 4p": 22, "Ti 3d": 4, "the rest": 1}, "shares_within_0.3_eV_of_the_conduction_band_bottom_percent": {"Ti 3d": 78, "Ge 4p": 11, "O 2p": 9, "the rest": 2}, "shares_of_the_highest_filled_state_percent": {"Ge 4s": 42, "O 2p": 33, "Ge 4p": 22, "Ti 3d": 2, "the rest": 1}, "shares_of_the_lowest_empty_state_percent": {"Ti 3d": 73, "Ge 4p": 15, "O 2p": 10, "the rest": 2}}, "structure": {"cell": {"a": 4.975, "c": 19.351}, "sites": [["Ti", "6c", 0, 0, 0.1708], ["Ge", "6c", 0, 0, 0.3949], ["O", "18f", 0.0019, 0.34, 0.5547]], "relaxed_in": "r²SCAN+U+rVV10 (U = 1.4 eV on Ti)", "starting_structure": "a calculated one from the Materials Project"}, "ground_state": {"method": "r²SCAN+U+rVV10", "program": "our DFT code", "energy_above_hull_meV_per_atom": 119, "magnetic_order": "none"}, "run_times": {"this_property": ["Our DFT code, r²SCAN+U+rVV10 single point with density of states (10 atoms, 6×6×6 k-mesh, 13×13×13 k-mesh for the density of states): 18 s on 16 vCPUs (AMD EPYC)."]}}